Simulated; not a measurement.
{"formula": "C3H14N2O11S2U", "space_group": "P2/c", "property": "refractive index and optical absorption", "method": {"name": "r²SCAN+rVV10 by independent particles, moved to HSE06's gap, without excitons, local fields, phonons or spin–orbit coupling", "program": "dft", "known_error": "In our tests on 54 crystals with direct gaps over 1.2 eV, it missed the refractive index measured below the gap by 3% on average, while Abbe numbers were about a quarter too high, and absorption near the edge was often only half the measured."}, "notes": ["The onsets share the error of HSE06's gap.", "The remaining notes are on the crystal's structure and ground state.", "Where empty 5f levels set the gap, that in r²SCAN+rVV10 can be far narrower than a hybrid functional's, and we haven't tested it against measurement.", "With spin–orbit coupling a gap in r²SCAN+rVV10 is usually too narrow, so it needn't be nearer the real one than the gap without."], "caution": "Some of these results are doubtful; see the notes after them.", "values": {"refractive_index_at_long_wavelengths": 1.63, "electronic_permittivity": 2.67, "refractive_index_at_589_nm": 1.65, "refractive_index_at_589_nm_by_polarisation": {"along b": 1.63, "at 21° from c": 1.65, "at 31° from a": 1.69}, "birefringence_at_long_wavelengths": 0.062, "birefringence_at_589_nm": 0.059, "abbe_number": 45, "onset_of_direct_absorption_at_1_per_μm_eV": 4.45, "onset_above_band_gap_eV": 0.05, "onset_of_direct_absorption_at_10_per_μm_eV": 4.63, "direct_absorption_at_589_nm_per_μm": 0, "efficiency_of_an_ideal_solar_cell_0.5_μm_thick_by_direct_absorption_percent": 0.0}, "structure": {"cell": {"a": 7.182, "b": 7.298, "c": 11.839, "beta": 99.86}, "sites": [["N", "4g", 0.3711, 0.2266, 0.043], ["H", "4g", 0.0625, 0.0304, 0.3153], ["H", "4g", 0.2933, 0.3427, 0.0515], ["H", "4g", 0.2792, 0.0581, 0.1654], ["H", "4g", 0.2938, 0.1478, 0.9804], ["H", "4g", 0.3924, 0.3278, 0.2757], ["H", "4g", 0.4932, 0.2736, 0.0172], ["H", "4g", 0.4932, 0.0075, 0.3638], ["U", "2e", 0, 0.6276, 0.25], ["C", "2f", 0.5, 0.2383, 0.25], ["C", "4g", 0.4119, 0.1184, 0.1506], ["O", "2e", 0, 0.9562, 0.25], ["O", "4g", 0.0004, 0.3672, 0.3734], ["O", "4g", 0.0207, 0.2545, 0.5647], ["O", "4g", 0.1969, 0.1054, 0.4334], ["O", "4g", 0.2496, 0.3664, 0.7898], ["O", "4g", 0.2956, 0.4016, 0.5107], ["S", "4g", 0.1333, 0.2834, 0.4715]], "relaxed_in": "r²SCAN+rVV10", "starting_structure": "a measured one from the Crystallography Open Database"}, "ground_state": {"method": "r²SCAN+rVV10", "program": "dft", "energy_above_hull_meV_per_atom": 73, "magnetic_order": "none"}, "notes_on_the_results": {"notes": ["Every transition is moved up by 1.78 eV, which makes the least direct gap 4.40 eV, as in HSE06. That is also its band gap.", "The transition across r²SCAN+rVV10's least direct gap, at Γ, is forbidden or nearly so: its Kane energy 2|p|²/m is under 0.01 eV. No transition at that point up to 3.0 eV higher has a mean Kane energy of 1 eV.", "Some polarisation reaches 1 per μm at 4.43 eV, and at 4.67 eV all of them do, a spread of 0.24 eV. The first polarisation lies at 8° from c and the last nearly perpendicular to the bc plane, 88° apart.", "Up to 11 eV, the mean ε₂, smoothed by 0.1 eV, has 5 peaks, of which the lowest in energy and the most prominent are 1.2 at 4.8 eV, 0.46 at 6.5 eV, 1.2 at 8.7 eV and 1.2 at 9.9 eV.", "Local fields would lower the index and the absorption most for light polarised perpendicular to its chains. With an empty 5f shell, the real absorption can begin far under HSE06's gap. UO₃'s begins about 1 eV under it (Wei et al., Chem. Sci. 16, 6744, 2025), and uranyl salts absorb from 2.5 eV (Skrodzki et al., Sci. Rep. 8, 11629, 2018), though our HSE06 gives UO₂F₂ a gap of 5.0 eV. If p, d or f levels of uranium form a band edge, spin–orbit coupling mixes them, which can brighten a weak or forbidden transition, though not one that parity forbids, and can shrink the spread between polarisations. r²SCAN+rVV10 misplaces the f levels of uranium, so the transitions from or to them are unreliable.", "Spin–orbit coupling, which is left out, narrows the least direct gap by 0.26 eV, and may move the onsets by as much.", "A uranyl group also absorbs light from about 2.5 eV (Skrodzki et al., 2018, Sci. Rep. 8, 11629), by an excitation within the group, which a band gap leaves out."]}, "run_times": {"this_property": ["HSE06 single point with band energies (66 atoms, 18 k-points, bands at 6 k-points): 6.8 min on 32 vCPUs (AMD EPYC).", "r²SCAN+rVV10 single point with independent-particle optics (66 atoms, 36 k-points, 18-point k-mesh for the optics, 305 bands, k·p interpolation between the k-points): 34 s on 16 vCPUs (AMD EPYC).", "r²SCAN+rVV10 single point with independent-particle optics (66 atoms, 36 k-points, 1 k-point for the optics, 115 empty bands): 56 s on 16 vCPUs (AMD EPYC).", "Together these used 4.0 vCPU-hours."]}}